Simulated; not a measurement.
{"formula": "Ca2MgMn2O8·2H2O", "space_group": "P-1", "property": "altermagnetism and spin splitting", "method": {"name": "r²SCAN+U (U = 1.7 eV on Mn)", "program": "dft", "known_error": "Its classing of a given order agreed with a second analysis for all 137 antiferromagnets in our tests, so it is as sure as the calculated order and structure."}, "notes": ["These values belong to the calculated collinear order, which may well not be the real one, and another order would have others.", "The remaining notes are on the crystal's structure and ground state.", "In our tests on oxides, the gap in r²SCAN with a U missed measured ones by 0.5 eV on average, and was about as often too wide as too narrow.", "r²SCAN+U can choose the wrong magnetic order, or give one to a crystal that really has none."], "structure": {"cell": {"a": 5.559, "b": 5.811, "c": 6.965, "alpha": 108.03, "beta": 97.69, "gamma": 108.49}, "sites": [["Ca", "2i", 0.3466, 0.6946, 0.2245], ["Mg", "1a", 0, 0, 0], ["Mn", "2i", 0.329, 0.6665, 0.7534], ["O", "2i", 0.0813, 0.6604, 0.8756], ["O", "2i", 0.0753, 0.9526, 0.2747], ["O", "2i", 0.284, 0.3524, 0.6159], ["O", "2i", 0.3605, 0.8452, 0.6077], ["O", "2i", 0.3949, 0.2483, 0.0546], ["H", "2i", 0.0739, 0.1615, 0.689], ["H", "2i", 0.1569, 0.1202, 0.3995]], "relaxed_in": "r²SCAN+U (U = 1.7 eV on Mn)", "starting_structure": "a calculated one from the Open Quantum Materials Database"}, "values": {"is_altermagnet": false, "largest_spin_moment_within_a_sphere_μB": 1.54}, "ground_state": {"method": "r²SCAN+U", "program": "dft", "energy_above_hull_meV_per_atom": 70, "magnetic_order": "antiferromagnetic"}, "notes_on_the_results": {"notes": ["In the calculated order, spins are opposed in all of the Mn–Mn pairs at 3.97 Å and in all at 4.17 Å. The real crystal's pattern can be another.", "It isn't an altermagnet, since an inversion takes one spin's atoms to the other's, which makes the two spins' bands the same at every k-point. None of the orders that were searched is one."]}}